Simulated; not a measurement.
{"formula": "Mn2Fe3Ti(PO4)6", "space_group": "P1", "property": "effective masses", "method": {"name": "r²SCAN+U without spin–orbit coupling or phonons, as the bare bands' conductivity masses, averaged over each edge's carriers at 300 K", "program": "The DFT code and BoltzTraP2 26.3.1", "known_error": "Our tests don't cover masses that fail their checks, or that are from a gap under 0.1 eV."}, "notes": ["Carrier masses, by BoltzTraP2 on the DFT code's bands in r²SCAN+U without spin–orbit coupling, whose gap is 0.09 eV. They are averaged over the carriers in all of a band edge's valleys at 300 K, with one relaxation time. Below, k is in the reciprocal axes of the conventional cell. The figures in these notes are only a guide, and aren't given as values.", "Values are capped at 50 mₑ. A heavier mass is only rough, and the interpolation's noise can make it far too light.", "These masses can depend strongly on the U, and with the same U two codes differed by a quarter in one of our tests. Real carriers in such a crystal may hop as small polarons, which are left out.", "The remaining notes are on the crystal's structure and ground state.", "In our tests on oxides, the gap in r²SCAN with a U missed measured ones by 0.5 eV on average, and was about as often too wide as too narrow.", "r²SCAN+U can choose the wrong magnetic order, or give one to a crystal that really has none.", "With a U, an order of the d orbitals can distort a crystal far more than it really does."], "caution": "Some of these results are doubtful; see the notes after them.", "values": {"electron_mass_mₑ": null, "hole_mass_mₑ": null}, "structure": {"cell": {"a": 8.408, "b": 8.43, "c": 8.569, "alpha": 119.21, "beta": 90.99, "gamma": 118.93}, "sites": [["Mn", "1a", 0, 0, 0], ["Mn", "1a", 0.4991, 0.0021, 0.5034], ["Fe", "1a", 0.1436, 0.7007, 0.8471], ["Fe", "1a", 0.3602, 0.2922, 0.6478], ["Fe", "1a", 0.8591, 0.2967, 0.1509], ["Ti", "1a", 0.6423, 0.7075, 0.3532], ["P", "1a", 0.0422, 0.7965, 0.2465], ["P", "1a", 0.2522, 0.5049, 0.4582], ["P", "1a", 0.4506, 0.2064, 0.9605], ["P", "1a", 0.5524, 0.7898, 0.0391], ["P", "1a", 0.7526, 0.4922, 0.5414], ["P", "1a", 0.961, 0.1978, 0.7491], ["O", "1a", 0.0417, 0.8289, 0.0812], ["O", "1a", 0.0914, 0.3218, 0.2644], ["O", "1a", 0.1151, 0.1699, 0.6813], ["O", "1a", 0.1925, 0.6315, 0.613], ["O", "1a", 0.2394, 0.9711, 0.4012], ["O", "1a", 0.25, 0.0386, 0.9537], ["O", "1a", 0.3246, 0.3983, 0.509], ["O", "1a", 0.3929, 0.8141, 0.9958], ["O", "1a", 0.4123, 0.6785, 0.4319], ["O", "1a", 0.4353, 0.1662, 0.7647], ["O", "1a", 0.4979, 0.4339, 0.1166], ["O", "1a", 0.5153, 0.5707, 0.8899], ["O", "1a", 0.5728, 0.8335, 0.2388], ["O", "1a", 0.5932, 0.3185, 0.563], ["O", "1a", 0.6057, 0.1799, 0.0098], ["O", "1a", 0.6811, 0.5992, 0.4831], ["O", "1a", 0.7534, 0.9665, 0.0525], ["O", "1a", 0.76, 0.0178, 0.5938], ["O", "1a", 0.8197, 0.3762, 0.3894], ["O", "1a", 0.8816, 0.8155, 0.3162], ["O", "1a", 0.9128, 0.6824, 0.7341], ["O", "1a", 0.9539, 0.1678, 0.9169], ["O", "1a", 0.9976, 0.4186, 0.8119], ["O", "1a", 0.999, 0.5715, 0.1743]], "relaxed_in": "r²SCAN+U (U = 1.7 eV on Mn, 2.5 eV on Fe and 1.4 eV on Ti)", "starting_structure": "a calculated one from the Materials Project"}, "ground_state": {"method": "r²SCAN+U", "program": "dft", "energy_above_hull_meV_per_atom": 27, "magnetic_order": "ferrimagnetic", "kind_of_order_is_decided_in_this_method": false}, "notes_on_the_results": {"notes": ["Electrons, whose edge lies at the zone-boundary point k = (0.5, 0, 0): 2.66 mₑ at 8° from b, 5.47 at 20° from the normal to the bc plane and 280 normal to the ab plane, with a harmonic mean of 5.33. Their density-of-states mass, that of one band with both spins which would hold as many carriers as all their valleys do, is 4.16 mₑ. At the edge's own wavevector, the next band of its spin lies 2.52 eV higher. Among the states within 0.1 eV of the edge, that vertical distance falls to about 2.41 eV. The other spin's edge lies about 2.12 eV higher.", "Holes, whose edge lies at Γ: 2.15 mₑ at 20° from b, 5.85 at 13° from [110] and 33.0 at 9° from the normal to the ab plane, with a harmonic mean of 4.50. Their density-of-states mass, that of one band with both spins which would hold as many carriers as all their valleys do, is 3.25 mₑ. At the edge's own wavevector, the next band of its spin lies 0.24 eV lower. Among the states within 0.1 eV of the edge, that vertical distance falls to about 0.17 eV. The other spin's edge lies about 0.55 eV lower.", "With a gap under 0.1 eV the masses are unsure, since a slight error in the levels could close it, or change a light mass greatly.", "The remaining notes are on the crystal's structure and ground state.", "The crystal's relaxation began in space group R3 with 36 atoms in the primitive cell, and didn't keep that symmetry.", "The magnetic order is undecided, since the lowest states are too close to rank with confidence."]}, "run_times": {"this_property": ["r²SCAN+U single point with band energies, 6 runs (36 atoms, 6×6×6 k-mesh, spin-polarised): from 3.1 min (bands at 97 k-points) to 6.6 min (bands at 320 k-points) on 16 vCPUs (AMD EPYC), summing to 27 min.", "BoltzTraP2, band interpolation and Boltzmann transport (36 atoms, 4 bands, 418 irreducible k-points): 5 s on 4 vCPUs (AMD EPYC).", "Together these used 7.2 vCPU-hours."]}}